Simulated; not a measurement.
{"formula": "Na2PbCl6", "space_group": "R-3", "property": "electric field gradients and quadrupole couplings", "method": {"name": "r²SCAN+rVV10", "program": "dft", "known_error": "In our tests on 74 crystals, 83 quadrupole couplings of various elements lay typically 10% from the measured ones, and within 25% four times in five, though small ones can be far off."}, "notes": ["The gradients are for atoms at rest. Vzz is the tensor's principal value of largest size. A coupling is the size of eQVzz/h, for the isotope's tabulated quadrupole moment Q (Stone, IAEA, INDC(NDS)-0833, 2021).", "Spin–orbit coupling is left out, which can move the gradients at and beside Pb. In our tests it moved some heavy elements' by next to nothing, and Bi's in Bi₂Se₃ by over half.", "We haven't compared a gradient at Pb with measurement, so the known error doesn't cover it.", "The remaining notes are on the crystal's structure and ground state.", "The gap of a halide in r²SCAN+rVV10 is typically 25 to 35% too narrow, by our tests."], "values": {"sites": {"Na": {"Vzz_1e21_V_per_m2": 0.24, "asymmetry": 0.0, "isotope": "23Na", "quadrupole_coupling_size_MHz": 0.603, "highest_NQR_line_MHz": 0.302}, "Pb": {"Vzz_1e21_V_per_m2": 2.73, "asymmetry": 0.0}, "Cl": {"Vzz_1e21_V_per_m2": 17.8, "asymmetry": 0.04, "Vzz_axis": "towards a neighbouring Pb", "isotope": "35Cl", "quadrupole_coupling_size_MHz": 35.2, "highest_NQR_line_MHz": 17.6}}}, "structure": {"cell": {"a": 6.847, "c": 17.263}, "sites": [["Na", "6c", 0, 0, 0.3221], ["Pb", "3a", 0, 0, 0], ["Cl", "18f", 0.0213, 0.317, 0.0838]], "relaxed_in": "r²SCAN+rVV10", "starting_structure": "a calculated one, made by putting other elements into a structure from the Materials Project or the Crystallography Open Database and relaxing it with the learned potential PET-OMat"}, "ground_state": {"method": "r²SCAN+rVV10", "program": "dft", "energy_above_hull_meV_per_atom": 21, "magnetic_order": "none"}, "notes_on_the_results": {"notes": ["Among the atoms of Cl, Vzz lies along 3 different directions.", "By Löwdin's projections, Cl's p orbital along the axis of Vzz holds 1.60 electrons, and the two across it 1.94 each on average. These counts move charge from anions to cations, so they compare only between sites with like neighbours, and to about 0.03 electron. In our tests such counts followed large changes of a gradient, but not always those of about 10%."]}, "run_times": {"this_property": ["r²SCAN+rVV10 single point with electric field gradients (9 atoms, 6×6×6 k-mesh): 25 s on 4 vCPUs (Intel Xeon).", "r²SCAN+rVV10 single point (9 atoms, 6×6×6 k-mesh): 24 s on 4 vCPUs (Intel Xeon).", "Together these used 3.3 vCPU-minutes."]}}